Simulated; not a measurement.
{"formula": "Sb4(P2Se6)3", "space_group": "P2_1/c", "property": "point defect", "of": {"defect": "F on Se's site", "site": ["Se", "4e", 0.1578, 0.6498, 0.1077]}, "method": {"name": "r²SCAN+rVV10 supercell at one k-point, searched from several starting structures in PBEsol, corrected for its size, and set against HSE06's band edges", "program": "VASP 6.6.1, with our DFT code for the band edges and the permittivity, and pydefect 0.10.1 for the correction", "known_error": "Twenty donors' levels were 0.15 eV from measured ones on average, but the seven deeper than 0.1 eV were 0.4 off and the worst 1.4; formation energies were 0.5 eV off for Schottky and Frenkel pairs, nearly all in halides, and a like calculation of neutral oxygen vacancies was 0.8 eV off."}, "notes": ["Only the nearest neighbours are listed, so longer bonds may be left out.", "The remaining notes are on the crystal's structure and ground state.", "The gap in r²SCAN+rVV10 is typically 20 to 30% too narrow, by our tests."], "caution": "Some of these results are doubtful; see the notes after them.", "structure": {"cell": {"a": 9.553, "b": 7.49, "c": 22.884, "beta": 113.64}, "sites": [["Sb", "4e", 0.0531, 0.0906, 0.343], ["Sb", "4e", 0.3896, 0.2129, 0.6422], ["P", "4e", 0.0752, 0.0704, 0.1439], ["P", "4e", 0.2472, 0.6491, 0.6856], ["P", "4e", 0.4229, 0.5477, 0.9513], ["Se", "4e", 0.1255, 0.1526, 0.0608], ["Se", "4e", 0.1483, 0.0537, 0.8811], ["Se", "4e", 0.1491, 0.2258, 0.7176], ["Se", "4e", 0.1578, 0.6498, 0.1077], ["Se", "4e", 0.1985, 0.5766, 0.9575], ["Se", "4e", 0.2242, 0.7487, 0.2698], ["Se", "4e", 0.4327, 0.1423, 0.3829], ["Se", "4e", 0.4739, 0.5356, 0.7025], ["Se", "4e", 0.4823, 0.1834, 0.053]], "relaxed_in": "r²SCAN+rVV10", "starting_structure": "a calculated one from the Materials Project"}, "values": {"host_band_gap_eV": 2.07, "stable_charges": [1, -1], "transition_levels": [{"charges": "+1/-1", "above_valence_band_eV": 1.23, "below_conduction_band_eV": 0.84}], "formation_energy_with_fermi_level_at_valence_band_top_eV": {"+1": -0.32, "-1": 2.13}, "formation_energy_with_fermi_level_in_mid_gap_eV": 0.71, "growth_for_these_energies": {"favours_the_defect": "most", "chemical_potentials_from_elements_at_0_K_eV": {"F": -3.39, "Se": -0.18}, "in_equilibrium_with": ["elemental P", "solid PF₅ from the Materials Project", "solid Sb₂Se₃ from the Materials Project"]}}, "ground_state": {"method": "r²SCAN+rVV10", "program": "our DFT code", "energy_above_hull_meV_per_atom": 0, "magnetic_order": "none"}, "notes_on_the_results": {"notes": ["Charges from +1 to −1 were calculated, in a supercell of 112 atoms whose images lie 12.1 Å apart. There, at one mean-value k-point, away from Γ, VASP relaxed 13 defect structures with PBEsol, and then, with r²SCAN+rVV10, the best at each charge that the defect held. A relaxation stops, often at its first step in the second functional, once it is predicted to gain under 4 meV more in the first or 8 meV in the second, and that gain is counted. One that runs out of steps may have up to 50 meV left. The size correction (after Kumagai and Oba) uses a static permittivity of 13 to 50 by axis. Of three sites it is on the one that is lowest at a charge of +1, by 0.02 and 0.08 eV in PBEsol. Its other charges were started only there, and on another site its levels may differ. Of the nine sites that Se has, only three were calculated.", "Aligned by the mean electrostatic potential, HSE06's valence-band top lies 0.24 eV below r²SCAN+rVV10's, and its conduction-band bottom 0.18 eV above r²SCAN+rVV10's, whose gap is 1.65 eV with the supercell's settings. These values leave out spin–orbit coupling, which narrows the ground state's gap by 0.04 eV. Unless it is said below, a deep level stays put while those edges move, so its depth changes by that edge's shift.", "The level (+1/−1) takes more than one electron at once (negative U), and there the charge 0 lies 0.55 eV higher with its electron self-trapped (and its self-interaction taken out).", "At a charge of +1, it has 1 P at 1.60 Å, where Se had 1 P at 2.23 Å and 1 Sb at 2.71 Å (of which 1 Sb is now 3.84 Å away), and lies 0.7 Å off the site, and one Sb atom has moved 0.9 Å away from the defect's site. At a charge of −1, it has 1 Sb at 1.95 Å, where Se had 1 P at 2.23 Å and 1 Sb at 2.71 Å (of which 1 Sb is now 4.40 Å away and 1 P is now 3.10 Å away), and lies 1.4 Å off the site, and one Sb atom has moved 0.9 Å away from the defect's site.", "These further numbers aren't settled. The distortion that traps the electron costs 0.83 eV, so that its light would peak at 0.96 eV.", "With the Fermi level at the valence-band top, the formation energy is 1.46 eV at a charge of 0. By these runs that charge is never stable.", "F₂ is taken as no richer than at 1000 K and 1 bar, and all else is at 0 K. With the Fermi level less than 0.32 eV above the valence-band top its energy is below zero, so it would form until it had pushed the Fermi level back."]}, "run_times": {"this_property": ["Our DFT code, r²SCAN single point, 2 runs (56 atoms): 18 s (9 k-points) and 47 s (32 k-points) on 16 vCPUs (AMD EPYC).", "Our DFT code, r²SCAN single point with band energies, 4 runs (56 atoms): from 33 s (18 k-points, bands at 4 k-points) to 1.9 min (9 k-points, bands at 32 k-points) on 16 vCPUs, summing to 4.7 min.", "Our DFT code, HSE06 single point with band energies (56 atoms, 4 k-points, bands at 3 k-points): 2.7 h on 32 vCPUs (AMD EPYC).", "Our DFT code, r²SCAN DFPT Γ-point phonons, permittivity and Born charges with their ground state (56 atoms, 12 k-points, 24-point k-mesh for the density and further k-points of its own for the field's response): 22 min on 16 vCPUs (AMD EPYC).", "Our DFT code, r²SCAN DFPT Γ-point phonons with their ground state (56 atoms, 40 k-points): 34 min on 16 vCPUs (AMD EPYC).", "pydefect, finite-size charge corrections, 29 runs: 2 to 11 s each on 4 vCPUs, summing to 2.4 min.", "Its runs, timed or not, include those on the perfect crystal, and any on an element, but not those behind its hull of competing phases."]}}